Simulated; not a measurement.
{"formula": "W2O3(PO4)2", "space_group": "Pnma", "property": "point defect", "of": {"defect": "Ta on W's site", "site": ["W", "4c", 0.1975, 0.25, 0.597]}, "method": {"name": "HSE06 supercell at one k-point, with the atoms held where r²SCAN left them after a search in PBEsol, and corrected for its size", "program": "VASP 6.6.1, with our DFT code for the band gap and the permittivities, and pydefect 0.10.1 for the correction", "known_error": "Only two deep acceptors' levels were checked, which were 0.06 and 0.13 eV deeper than measured."}, "notes": ["Where Ta has a partly filled d or f shell, its levels are less sure, since its structures and spins come from semilocal functionals, and a hybrid too can misplace such a shell.", "This Ta has no valence electron left to give once the defect's charge is −1, so at +1 the further holes are on the host's atoms. Only the nearest neighbours are listed, so longer bonds may be left out.", "In such a compound of W, HSE06's gap may be too wide as well as too narrow, and the levels' depths err with it.", "The remaining notes are on the crystal's structure and ground state.", "The gap in r²SCAN is typically 20 to 30% too narrow, by our tests."], "caution": "Some of these results are doubtful; see the notes after them.", "structure": {"cell": {"a": 15.841, "b": 6.256, "c": 8.019}, "sites": [["W", "4c", 0.0606, 0.25, 0.2356], ["W", "4c", 0.1975, 0.25, 0.597], ["P", "4c", 0.2449, 0.25, 0.003], ["P", "4c", 0.4153, 0.25, 0.5915], ["O", "4c", 0.1043, 0.25, 0.6985], ["O", "4c", 0.1525, 0.25, 0.0399], ["O", "4c", 0.157, 0.25, 0.376], ["O", "4c", 0.2617, 0.25, 0.8148], ["O", "4c", 0.3278, 0.25, 0.5176], ["O", "4c", 0.4813, 0.25, 0.453], ["O", "4c", 0.4881, 0.25, 0.1097], ["O", "8d", 0.0683, 0.5556, 0.206], ["O", "8d", 0.2095, 0.556, 0.5818]], "relaxed_in": "r²SCAN", "starting_structure": "a calculated one from the Materials Project"}, "values": {"host_band_gap_eV": 3.96, "stable_charges": [2, 1, 0, -1], "transition_levels": [{"charges": "+2/+1", "above_valence_band_eV": 1.08, "below_conduction_band_eV": 2.88}, {"charges": "+1/0", "above_valence_band_eV": 1.37, "below_conduction_band_eV": 2.58}, {"charges": "0/-1", "above_valence_band_eV": 1.73, "below_conduction_band_eV": 2.23}]}, "ground_state": {"method": "r²SCAN", "program": "our DFT code", "energy_above_hull_meV_per_atom": 0, "magnetic_order": "none"}, "notes_on_the_results": {"notes": ["Charges from +3 to −1 were calculated, in a supercell of 120 atoms whose images lie 10.2 Å apart. There, at one mean-value k-point, away from Γ, VASP relaxed 18 defect structures with PBEsol, and then, with r²SCAN, the best at each charge that the defect held. A relaxation stops, often at its first step in the second functional, once it is predicted to gain under 4 meV more in the first or 8 meV in the second, and that gain is counted. One that runs out of steps may have up to 50 meV left. The size correction (after Kumagai and Oba) uses a static permittivity of 11.0 to 12.2 by axis. Of two sites it is on the one that is lowest at a charge of −1, by 0.04 eV in PBEsol. Its other charges were started only there, and on another site its levels may differ.", "VASP then ran HSE06 on four of the defect's structures and on the perfect cell, with the atoms held. Those are the states that were stable in r²SCAN or might become so, with any other spin that lay lowest in PBEsol but that neither of the two could hold, and the hybrid hasn't tested any other charge. The valence-band top is the perfect cell's highest level, moved by r²SCAN's step from its k-point to the true top, and the gap of 4.0 eV is HSE06's by our DFT code. These values leave out spin–orbit coupling, which hardly changes the ground state's gap.", "As the Fermi level rises through the gap, the defect's charge goes from +2 to +1, then 0, then −1. (+2/+1) lies 1.08 eV above the valence-band top and 2.88 eV below the conduction-band bottom. (+1/0) lies 1.37 eV above the valence-band top and 2.58 eV below the conduction-band bottom. (0/−1) lies 1.73 eV above the valence-band top and 2.23 eV below the conduction-band bottom.", "Counting from the valence-band top, the study from r²SCAN's energies, in the same gap, has (+2/+1) at 1.11 eV; (+1/0) at 1.20 eV; (0/−1) at 1.70 eV.", "At a charge of −1, it has 5 O at 1.73 to 2.05 Å, where W had 5 O at 1.69 to 2.02 Å. At a charge of 0, with one unpaired electron and 81% of the atoms' spin on one O, it has 6 O at 1.90 to 2.07 Å, where W had 6 O at 1.69 to 2.16 Å. At a charge of +1, it has 6 O at 1.87 to 2.07 Å, where W had 6 O at 1.69 to 2.16 Å, and lies 0.3 Å off the site, and one O atom has moved 0.9 Å off its site, and two O have formed a bond of 1.49 Å. At a charge of +2, with one unpaired electron and 93% of the atoms' spin on two O, it has 6 O at 1.85 to 2.18 Å, where W had 5 O at 1.69 to 2.02 Å, and lies 0.5 Å off the site, and one O atom has moved 1.0 Å off its site, and two O have formed a bond of 1.36 Å.", "At a charge of +2, HSE06 leaves a force of 1.5 eV/Å, net of any in the perfect cell, on an atom, so that state might gain up to some tenths of an eV by relaxing."]}, "run_times": {"this_property": ["Our DFT code, r²SCAN single point (60 atoms, 12 k-points): 30 s on 4 vCPUs (AMD EPYC).", "Our DFT code, HSE06 single point with band energies (60 atoms, 8 k-points, bands at 2 k-points): 3.2 min on 32 vCPUs (AMD EPYC).", "Our DFT code, r²SCAN single point with band energies (60 atoms, 30 k-points, bands at 4 k-points): 20 s on 16 vCPUs (AMD EPYC).", "Our DFT code, r²SCAN DFPT Γ-point phonons, permittivity and Born charges with their ground state (60 atoms, 12 k-points, further k-points of its own for the field's response): 6.3 min on 16 vCPUs (AMD EPYC).", "pydefect, finite-size charge corrections, 22 runs: 2 to 4 s each on 4 vCPUs, summing to 64 s.", "Its runs, timed or not, include those on the perfect crystal, and the semilocal search for the defect's structures."]}}